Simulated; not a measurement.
{"property": "adsorption energy", "adsorbate": "Hacac", "adsorbate_name": "acetylacetone (enol)", "adsorbate_formula": "C5H8O2", "surface": "bare Cu(100)", "series": ["Adsorption of Hacac on bare Cu, changing the face"], "definition": "The energy of the slab with one adsorbate, less those of the relaxed clean slab and the free adsorbate, so that a negative one means binding. It has no zero-point, thermal or spin–orbit term.", "method": "Plane-wave PAW DFT in our DFT code, with a dipole correction and Gaussian smearing of 0.2 eV, extrapolated to none. r²SCAN+rVV10 relaxed the slabs at a cutoff of 570 eV with a shifted 2×2 mesh, and their energies are single points with a shifted 4×4 mesh. rev-vdW-DF2 and vdW-DF2 each relaxed the lowest structure and its references again, with no search of its own (so a looser form may be lower in it) and with the slab scaled to its own lattice, at 510 eV (570 for vdW-DF2). VASP 6.6.1 repeated the main single points at 600 eV, from two starts of the spins and with a free moment. In at least one of VASP's single points the second start didn't finish, so the first was taken. The free adsorbate is in a box, at Γ with 0.01 eV of smearing, relaxed from a conformer that the learned potential OrbMol chose. Our DFT code's cutoffs are the middle of a smooth edge, and its single points have its search for lower electronic states. The slab's runs have no spin.", "slab": "The slab was cut from the bulk crystal, with 4 atomic layers. The lowest 2 are held at the bulk's places. Its cell has 64 Cu, and one adsorbate on one side, which is 0.99 per nm².", "search": "The learned potential PET-MAD with D3 and another learned potential proposed poses from 240 starts and 48 further moves. DFT took a few steps in 10 trials, and went on to relax 4. The search was for the whole molecule, and didn't look for its reactions, whose products may lie much lower. Starts were put in contact, so a barrier may lie between the gas and a structure here.", "known_errors": "Against 16 measured energies of NH₃ and small organic molecules on Cu, Ag, Au and Pt, r²SCAN+rVV10 failed our check. It missed them by 0.22 eV on average (31% of their mean), always binding too strongly, and changes between like cases by 0.22 eV (42%). The other methods' errors in the energies were 11% in rev-vdW-DF2, 34% in vdW-DF2 and 55% in RPBE (4 cases). Against the RPA on its own structures, on Cu, Ru, Mo and TiN, r²SCAN+rVV10 bound molecules more strongly by 0.42 eV on average (44%, in 38 cases), and atoms and radicals by 0.45 eV (12%, in 17). rev-vdW-DF2 did so by 21% and 13%. In 70 random cases, two searches that were at least as thorough as this one differed by over 0.05 eV in five (by up to 1.2 eV, or about 50%), and in a sixth only one of them found a minimum with the molecule whole. So a lower structure is missed in a few per cent or more. In 25 cases, 1.3 to 2 times the area moved the energy by 0.02 eV on average (1%), and 0.19 at most. On ten metallic faces two more held layers moved CO's and O's energies by 0.06 eV on average (2%), and by 0.13 at most.", "adsorption_energy_eV": {"r²SCAN+rVV10": -0.95, "rev-vdW-DF2": -0.51, "vdW-DF2": -0.54, "r²SCAN+rVV10 in VASP": -0.97}, "agreement": "The 3 functionals agree on the sign. They span 0.44 eV, or 46% of r²SCAN+rVV10's value.", "log10_of_the_desorption_rate_per_s": {"about": "Only an estimate, which takes the binding energy for the barrier. Its prefactor of 1e16 per second is assumed, and could be off by two or three powers of ten. Each 0.1 eV of error in the energy is about another, and r²SCAN+rVV10 mostly binds too strongly, so the true rate is probably higher, and may lie outside the range. A reaction may come first.", "150 °C": {"r²SCAN+rVV10": 5, "range_over_the_functionals": [5, 10]}, "300 °C": {"r²SCAN+rVV10": 8, "range_over_the_functionals": [8, 12]}}, "in_r²SCAN+rVV10": {"geometry": {"about": "A bond here is a distance within 0.4 Å of the sum of two covalent radii, or 0.3 Å with H.", "binding": "3 of its C are each bonded to 1 Cu of the surface; 2 of its O are each bonded to 1 Cu of the surface.", "bonds_to_the_surface": {"adsorbate C (which had bonds to 2 C and 1 O) to surface Cu": {"ang": [2.06, 2.37], "bond_index_ICOBI": [0.34, 0.11]}, "adsorbate O (which had bonds to 1 C) to surface Cu": {"ang": [2.0], "bond_index_ICOBI": [0.16]}, "adsorbate O (which had bonds to 1 C and 1 H) to surface Cu": {"ang": [2.1], "bond_index_ICOBI": [0.13]}, "adsorbate C (which had bonds to 2 C and 1 H) to surface Cu": {"ang": [2.23], "bond_index_ICOBI": [0.15]}}, "height_of_its_lowest_C_over_the_outermost_Cu_ang": 2.02, "its_most_changed_bonds_free_and_adsorbed_ang": {"C–O": [[1.312, 1.417], [1.254, 1.316]], "C–C": [[1.376, 1.454], [1.486, 1.51], [1.426, 1.408], [1.501, 1.498]], "O–H": [[1.036, 1.008]]}, "largest_move_in_the_slab_but_for_H_ang": {"Cu": 0.15}, "shortest_distance_to_its_periodic_images_ang": 3.42}, "parts_of_the_energy_eV": {"straining_the_slab": 0.15, "straining_the_adsorbate": 1.42, "between_its_periodic_images_without_the_slab": -0.01, "joining_the_two_in_those_shapes": -2.51}, "rVV10's_term_within_the_whole_eV": -0.62, "bader_charges_e": {"net_on_the_adsorbate's_atoms": -0.63, "at_its_closest_bonds_before_and_after": {"adsorbate O (which had bonds to 1 C)": [-1.2, -1.2], "adsorbate O (which had bonds to 1 C and 1 H)": [-1.2, -1.16], "adsorbate C (which had bonds to 2 C and 1 H)": [-0.05, -0.14], "adsorbate C (which had bonds to 2 C and 1 O)": [0.68, 0.37]}}, "dipole_of_the_free_adsorbate_debye": 3.12, "work_function_clean_and_covered_eV": [4.66, 3.97], "d_band_centre_of_the_clean_site_from_the_fermi_level_eV": {"Cu": -2.5}, "other_relaxed_structures": [{"binding": "1 of its O is bonded to 1 Cu of the surface.", "closest_bonds": ["adsorbate O (which had bonds to 1 C) to surface Cu, 2.19 Å"], "energy_from_the_same_zero_eV": -0.94}], "structure": {"about": "In Å, from the slab's nearest atom, with z along the outward normal.", "cell_ang": [[10.07, 0.0, 0.0], [0.0, 10.07, 0.0], [0.0, 0.0, 26.0]], "adsorbate": ["C -2.21 1.49 2.78", "C -1.72 0.21 2.18", "O -0.42 0.13 1.95", "C -2.54 -0.93 2.09", "C -2.03 -2.28 1.93", "C -2.67 -3.36 2.77", "O -0.62 -2.39 1.99", "H -1.81 2.35 2.24", "H -1.83 1.56 3.81", "H -3.30 1.54 2.81", "H -3.57 -0.84 2.42", "H -2.31 -4.35 2.48", "H -2.42 -3.19 3.83", "H -3.76 -3.35 2.66", "H -0.28 -1.45 2.09"], "nearest_atoms_of_the_slab": ["Cu 0.00 0.00 0.00", "Cu -2.65 -2.61 0.00", "Cu -0.07 -2.67 -0.01", "Cu -2.68 -0.07 0.04", "Cu -2.62 2.47 -0.12", "Cu -2.61 -5.12 -0.12", "Cu -0.08 2.49 -0.12", "Cu -5.16 -0.07 -0.12", "Cu -5.16 -2.60 -0.12", "Cu -0.09 -5.15 -0.12", "Cu -5.13 2.44 -0.10", "Cu -5.13 -5.11 -0.10", "Cu 2.47 -0.07 -0.11", "Cu 2.44 -2.59 -0.11", "Cu -1.34 -1.32 -1.77"]}}, "as_the_other_functionals_relaxed_it": {"rev-vdW-DF2": {"lattice_longer_by_percent": 1.3, "bond_from_its_C_to_Cu_ang": 2.1}, "vdW-DF2": {"lattice_longer_by_percent": 5.4, "binding": "Its O is near enough to the surface's Cu for a long or partial bond.", "distance_from_its_O_to_Cu_ang": 2.59}}, "orbital_levels_from_the_vacuum_eV": {"about": "An empty level within 1.2 eV of the vacuum is left out.", "r²SCAN+rVV10": {"free_adsorbate": {"highest_filled": -6.14, "lowest_empty": -2.11}}}, "runs_below": "They are those on the slab with its adsorbate, and any that ran out of memory. The references' had like inputs, and are left out with their warnings. The first steps were stopped after six on purpose, which our DFT code can call a failure.", "run_times": ["relaxations with a learned potential, and not DFT (79 atoms): 35 s on one shared H100.", "search for poses with the learned potential PET-MAD-S 1.6.0 and D3 (79 atoms): 1,147 s on 16 vCPUs (AMD EPYC).", "r²SCAN+rVV10 first steps from several poses in our DFT code, 3 runs (79 atoms): 587 to 1,388 s each on 8 vCPUs (AMD EPYC).", "r²SCAN+rVV10 relaxation in our DFT code, 4 runs (79 atoms): 317 to 840 s each on 8 vCPUs (AMD EPYC).", "r²SCAN+rVV10 single point in our DFT code, 4 runs (79 atoms): 231 to 572 s each on 16 vCPUs (AMD EPYC, Intel Xeon).", "rev-vdW-DF2 relaxation in our DFT code (79 atoms): 563 s on 8 vCPUs (AMD EPYC).", "rev-vdW-DF2 single point in our DFT code (79 atoms): 124 s on 16 vCPUs (AMD EPYC).", "vdW-DF2 relaxation in our DFT code (79 atoms): 1,754 s on 8 vCPUs (AMD EPYC).", "vdW-DF2 single point in our DFT code (79 atoms): 109 s on 16 vCPUs (AMD EPYC)."]}